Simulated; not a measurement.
{"formula": "Ba2Ta2O7", "space_group": "C2/m", "property": "large polarons", "method": {"name": "r²SCAN, by Fröhlich's model and Feynman's solution of it, from the band masses, the Born charges and the vibrations at Γ", "program": "dft", "known_error": "In our tests on six simple semiconductors and halides, the electrons' coupling lay within 20% of the value that follows from measurements in five (listed by Devreese, arXiv:cond-mat/0004497) and was half of it in CuCl (whose measured phonon we took from memory), and holes, edges of d or f bands and compounds of Pb, Bi or Po weren't tested."}, "notes": ["Spin–orbit coupling is left out. Where an edge is made of the levels of Ta, other than s levels, it can change that carrier's mass severalfold, and the other values change with the mass.", "Masses are in electron masses, at the polar phonons' energy from each band edge, and α is the Fröhlich coupling. The model leaves out short-range forces, which can trap a carrier whatever its α.", "Here k is in the reciprocal vectors of the cell that is given.", "The remaining notes are on the crystal's structure and ground state.", "In a wide-gap oxide of Ti, V, Nb, Ta, Mo or W, the gap in r²SCAN is typically 0 to 15% below the measured edge of absorption, by our tests."], "structure": {"cell": {"a": 7.961, "b": 10.555, "c": 5.474, "beta": 101.68}, "sites": [["Ba", "4g", 0, 0.304, 0], ["Ta", "4i", 0.2229, 0, 0.4143], ["O", "2c", 0, 0, 0.5], ["O", "4i", 0.3858, 0, 0.7038], ["O", "8j", 0.2396, 0.1428, 0.2298]], "relaxed_in": "r²SCAN", "starting_structure": "a calculated one from the Alexandria database"}, "values": {"electron_frohlich_coupling": 2.71, "electron_polaron_binding_meV": 129, "electron_polaron_mass_m_e": 0.95, "hole_frohlich_coupling": null, "hole_polaron_binding_meV": null, "hole_polaron_mass_m_e": null, "mean_longitudinal_polar_phonon_meV": 46}, "ground_state": {"method": "r²SCAN", "program": "dft", "energy_above_hull_meV_per_atom": 145, "magnetic_order": "none"}, "notes_on_the_results": {"notes": ["ε∞ is 2.99 and ε₀ is 7.31, and 1/ε∞ − 1/ε₀, as a mean over directions, is 0.198. The longitudinal polar modes that screen most lie between 17 and 104 meV. One mean stands for them only roughly.", "Electrons, at Γ: the conductivity mass is 0.54, and α uses ⟨√m⟩² = 0.55. Summed over the polar modes, α is 2.71, and with a mean phonon of 46 meV the length √(ħ/2mω) is 12.4 Å. The polaron is bound by 129 meV, and its mass is 0.95.", "Holes, at a point near k = (0, 0.42, 0): the conductivity mass is 2.8, and α uses ⟨√m⟩² = 2.9. Summed over the polar modes, α is 6.28, and with a mean phonon of 46 meV the length √(ħ/2mω) is 5.3 Å. The polaron is bound by 324 meV, and its mass is 28. The polaron's binding and mass are unsure, since so strongly coupled a carrier may well trap itself and hop, which a large polaron's model doesn't describe. None of these numbers for the holes counts as a value, since in r²SCAN another valley at the zone-boundary point k = (0, 0, 0.5), or a flat stretch of the band, lies within 0.05 eV of their edge, and the model leaves that out.", "The remaining notes are on the crystal's structure and ground state.", "Another structure of this formula, one from the Materials Project in space group Cmcm, lies 132 meV per atom below the crystal."]}, "run_times": {"this_property": ["r²SCAN DFPT Γ-point phonons, permittivity and Born charges with their ground state (11 atoms, 48 k-points, further k-points of its own for the field's response): 33 s on 16 vCPUs (Intel Xeon).", "r²SCAN single point with band energies, 2 runs (11 atoms, 48 k-points): 9 s (bands at 105 k-points) and 9 s (bands at 196 k-points) on 16 vCPUs (Intel Xeon).", "r²SCAN single point with band energies, 3 runs (11 atoms, 48 k-points, bands at 10 k-points): 8 to 16 s each on 4 vCPUs (Intel Xeon), summing to 33 s.", "Together these used 16 vCPU-minutes."]}}